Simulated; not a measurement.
{"formula": "K2ThO3", "space_group": "C2/m", "property": "Bader charges", "method": {"name": "r²SCAN, with Bader's analysis of the density", "program": "our DFT code", "known_error": "In our tests on over 100 crystals, our DFT code's and VASP's mean charges of an element differed by 0.01 e in the median, and by about 0.3 e at most, in perchlorates, where our DFT code's match a calculation with all the electrons."}, "notes": ["A Bader charge is not an oxidation state: in a salt it's usually smaller, and in an alloy it also counts how the atoms share the space.", "Our own script averages the atoms' charges, and gives any maximum of the density on a bond between two like atoms of a non-metal or metalloid to those atoms.", "The values leave out spin–orbit coupling.", "The remaining notes are on the crystal's structure and ground state.", "The gap in r²SCAN is typically 20 to 30% too narrow, by our tests.", "With spin–orbit coupling a gap in r²SCAN is usually too narrow, so it needn't be nearer the real one than the gap without."], "structure": {"cell": {"a": 6.428, "b": 11.089, "c": 6.632, "beta": 109.3}, "sites": [["K", "2a", 0, 0, 0], ["K", "2d", 0, 0.5, 0.5], ["K", "4g", 0, 0.3436, 0], ["Th", "4h", 0, 0.1673, 0.5], ["O", "4i", 0.1851, 0, 0.6974], ["O", "8j", 0.2403, 0.1918, 0.3024]], "relaxed_in": "r²SCAN", "starting_structure": "a calculated one from the Alexandria database"}, "values": {"mean_charges_e": {"K": 0.81, "Th": 2.63, "O": -1.42}, "mean_basin_volumes_Å3": {"K": 19.9, "Th": 18.9, "O": 17.6}}, "ground_state": {"method": "r²SCAN", "program": "our DFT code", "energy_above_hull_meV_per_atom": 0, "magnetic_order": "none"}, "run_times": {"this_property": ["Our DFT code, r²SCAN single point with Bader charges (12 atoms, 192 k-points): 36 s on 4 vCPUs (Intel Xeon)."]}}